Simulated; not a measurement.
{"formula": "SrCa2Br6", "space_group": "C2/m", "property": "orbital make-up of the electronic states", "method": {"name": "r²SCAN+rVV10, with Löwdin's projections of the states", "program": "our DFT code", "known_error": "In our tests on 61 crystals, our DFT code and VASP agreed within 0.05 eV on a centre and 1 point on a share nine times in ten, but another choice of orbitals often changes a share by 10 to 60% of itself, and typically moves a centre by 0.1 eV, or by 0.3 for an early metal's d and 0.7 for a metal's p."}, "notes": ["Our DFT code projects the states on free atoms' orbitals, made orthogonal by Löwdin's method, and our own script averages over energy, so counts and shares are approximate.", "A shell's centre is the mean energy of the middle 80% of its filled states, over all its element's atoms, and its marks are the means around their 10% and 90% points. Its count includes its share of the bonds, so a formally empty shell has one too.", "Energies are from the valence-band top, and states are counted down to −17 eV. A shell may have gaps between its marks, so its centre is a mean and needn't be a level. Weight in a distant band can pull a mark far out, and the centre too.", "The shares of the highest filled and the lowest empty state are means over any states that are degenerate with them. Those within 0.3 eV can differ, since a flatter band nearby can outweigh that state.", "The rest of the states lies in shells that aren't named, such as most elements' outer s, or in no orbital, as between the atoms. Most metals' empty p shells aren't projected on, so their neighbours' counts and shares take in part of that weight.", "The empty d shells of Sr and Ca are projected on for the shares, and not for the counts.", "The d shells of Sr and Ca are wide enough to take in part of the neighbours' states, so their weight in the filled states can be too high.", "These states are calculated without spin–orbit coupling, which would split Br 4p.", "The remaining notes are on the crystal's structure and ground state.", "The gap of a halide in r²SCAN+rVV10 is typically 25 to 35% too narrow, by our tests."], "structure": {"cell": {"a": 17.518, "b": 4.342, "c": 7.985, "beta": 95.13}, "sites": [["Sr", "2a", 0, 0, 0], ["Ca", "4i", 0.3318, 0, 0.6597], ["Br", "4i", 0.1724, 0, 0.0985], ["Br", "4i", 0.167, 0, 0.5847], ["Br", "4i", 0.4964, 0, 0.7364]], "relaxed_in": "r²SCAN+rVV10", "starting_structure": "a calculated one from the Alexandria database"}, "values": {"filled_shells": {"Br 4p": {"electrons_per_atom": 5.7, "centre_eV": -1.28, "lower_mark_eV": -2.1, "upper_mark_eV": -0.6}}, "shares_within_0.3_eV_of_the_valence_band_top_percent": {"Br 4p": 98, "Ca 3d": 1, "the rest": 1}, "shares_within_0.3_eV_of_the_conduction_band_bottom_percent": {"Ca 3d": 59, "Sr 4d": 23, "Br 4p": 5, "the rest": 13}, "shares_of_the_highest_filled_state_percent": {"Br 4p": 99, "the rest": 1}, "shares_of_the_lowest_empty_state_percent": {"Ca 3d": 58, "Sr 4d": 26, "Br 4p": 4, "the rest": 11}}, "ground_state": {"method": "r²SCAN+rVV10", "program": "our DFT code", "energy_above_hull_meV_per_atom": 25, "magnetic_order": "none"}, "run_times": {"this_property": ["Our DFT code, r²SCAN+rVV10 single point with density of states, 2 runs (9 atoms, 144 k-points, 1,183-point k-mesh for the density of states): 38 to 53 s each on 16 vCPUs (Intel Xeon).", "Of these, the runs added for the analysis of the shells (methods run: r²SCAN+rVV10) used 10 vCPU-minutes.", "Of these, the runs added for the analysis of the band edges (methods run: r²SCAN+rVV10) used 14 vCPU-minutes.", "A calculation may also rest on runs that weren't added for it."]}}